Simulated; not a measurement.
{"formula": "GaAl2N3", "space_group": "Cc", "property": "point defect", "of": {"defect": "Mg on Al's site", "site": ["Al", "4a", 0, 0.2512, 0.4998]}, "method": {"name": "r²SCAN supercell at one k-point, searched from several starting structures in PBEsol, corrected for its size, and set against HSE06's band edges", "program": "VASP 6.6.1, with our DFT code for the band edges and the permittivity, and pydefect 0.10.1 for the correction", "known_error": "Twenty-four acceptors' levels were 0.26 eV from measured ones on average, and mostly too deep, and localised holes were up to 0.8 eV too deep; formation energies were 0.5 eV off for Schottky and Frenkel pairs, nearly all in halides, and a like calculation of neutral oxygen vacancies was 0.8 eV off."}, "notes": ["The remaining notes are on the crystal's structure and ground state.", "The gap in r²SCAN is typically 20 to 30% too narrow, by our tests."], "caution": "Some of these results are doubtful; see the notes after them.", "values": {"host_band_gap_eV": 4.57, "stable_charges": [0, -1], "further_charges_may_be_stable": true, "transition_levels": [{"charges": "0/-1", "above_valence_band_eV": 1.06, "below_conduction_band_eV": 3.51, "kind": "hole localised at the defect"}], "formation_energy_with_fermi_level_at_valence_band_top_eV": {"0": 2.2, "-1": 3.26}, "formation_energy_with_fermi_level_in_mid_gap_eV": 0.98, "growth_for_these_energies": {"favours_the_defect": "most", "chemical_potentials_from_elements_at_0_K_eV": {"Mg": -0.85, "Al": -2.23}, "in_equilibrium_with": ["the phases into which the crystal would decompose, in its place", "N₂ gas at 1000 K and 1 bar", "solid AlN from the Materials Project", "solid Mg₃N₂ from the Materials Project"]}, "unpaired_electrons": {"0": 1, "-1": 0}}, "structure": {"cell": {"a": 5.403, "b": 9.359, "c": 5.404, "beta": 109.48}, "sites": [["Ga", "4a", 0, 0.0844, 0], ["Al", "4a", 0, 0.2512, 0.4998], ["Al", "4a", 0.4993, 0.0831, 0.4998], ["N", "4a", 0.3692, 0.4123, 0.118], ["N", "4a", 0.3716, 0.245, 0.6281], ["N", "4a", 0.3837, 0.083, 0.1286]], "relaxed_in": "r²SCAN", "starting_structure": "a calculated one from the Alexandria database"}, "ground_state": {"method": "r²SCAN", "program": "our DFT code", "energy_above_hull_meV_per_atom": 18, "magnetic_order": "none"}, "notes_on_the_results": {"notes": ["Charges from +1 to −1 were calculated, in a supercell of 96 atoms whose images lie 10.8 Å apart. There, at one mean-value k-point, away from Γ, VASP relaxed ten defect structures with PBEsol, and then, with r²SCAN, the best at each charge that the defect held. A relaxation stops, often at its first step in the second functional, once it is predicted to gain under 4 meV more in the first or 8 meV in the second, and that gain is counted. One that runs out of steps may have up to 50 meV left. The size correction (after Kumagai and Oba) uses a static permittivity of 8.5 to 8.6 by axis. Of two sites it is on the one that is lowest at a charge of −1, by 0.02 eV in PBEsol. Its other charges were started only there, and on another site its levels may differ.", "Aligned by the mean electrostatic potential, HSE06's valence-band top lies 0.64 eV below r²SCAN's, and its conduction-band bottom 0.06 eV above r²SCAN's, whose gap is 3.87 eV with the supercell's settings. Unless it is said below, a deep level stays put while those edges move, so its depth changes by that edge's shift.", "At the level (0/−1) the hole is localised on a single N (one with 1 Al, 2 Ga and 1 Mg neighbours). Its energy is taken from the orbital that it empties, in the distorted cell with that orbital filled, since r²SCAN would spread it out, and moves with the valence-band top from r²SCAN to HSE06. In our tests holes that spread this far over their neighbours came out 0.2 to 0.3 eV too deep in a cell of the usual size. It isn't known whether the defect can turn positive, since no starting structure put a second hole into the first one's distortion.", "At a charge of −1, it has 4 N at 2.02 Å, where Al had 4 N at 1.89 Å. At a charge of 0 the defect has the localised hole. 51% of its orbital is on one N. The N's bond to Al, of 1.84 Å, lengthens by 0.05 Å, its 2 bonds to Ga, of 1.91 Å, lengthen by 0.04 Å, and its bond to Mg, of 2.01 Å, lengthens by 0.13 Å.", "These energies put the crystal 18 meV per atom above its competing phases of other formulas, which is within the functional's error, so it is taken as level with them, which narrows the chemical potentials' range or fixes them.", "The following capture's numbers are only for information, and aren't settled, since the carrier is loosely trapped, and in GaN such a one's emission came out 0.8 eV too low. At a charge of 0 the defect can capture an electron from the conduction-band bottom, which frees 3.50 eV. The atoms then move, by 1.1 amu^½ Å in mass-weighted distance, and give 0.54 eV to phonons, so the emission peaks at 2.96 eV. Of that relaxation, 0.19 eV is the correction for the cell's size, mostly for the ions' polarisation beyond it. The motion and its forces are only those within the cell. By the forces that set off that motion, the phonons' mean energy is 70 meV, and so the Huang–Rhys factor is 7.7. That makes the band 0.46 eV wide at half its height in the cold, and 0.49 eV at 300 K. The two states' parabolas cross 4.0 eV up, which is the classical barrier to capture without light. Any error in HSE06's gap passes into these energies.", "N₂ is taken as no richer than at 1000 K and 1 bar, and all else is at 0 K. With the Fermi level less than 1.31 eV below the conduction-band bottom its energy is below zero, so it would form until it had pushed the Fermi level back.", "Only the nearest neighbours are listed, so longer bonds may be left out. HSE06 often makes so wide a gap too narrow, by a few tenths of an eV or, in the widest, by over 2 eV, so levels may lie further from one edge or both than is given, and one just inside the true gap may be missed. The edges' error also passes into the formation energies of charged states, and of those with a shallow or localised carrier.", "The remaining notes are on the crystal's structure and ground state.", "Another structure of this formula, one from the Materials Project in space group Cm, lies 12 meV per atom below the crystal."]}, "run_times": {"this_property": ["Our DFT code, r²SCAN single point (12 atoms, 80 k-points): 8 s on 4 vCPUs (AMD EPYC).", "Our DFT code, HSE06 single point with band energies (12 atoms, 36 k-points, bands at 1 k-point): 21 s on 16 vCPUs (AMD EPYC).", "Our DFT code, r²SCAN single point with band energies (12 atoms, 135 k-points, bands at 4 k-points): 12 s on 4 vCPUs (AMD EPYC).", "Our DFT code, r²SCAN DFPT Γ-point phonons, permittivity and Born charges with their ground state (12 atoms, 80 k-points, further k-points of its own for the field's response): 26 s on 16 vCPUs (AMD EPYC).", "pydefect, finite-size charge corrections, 17 runs: 2 to 4 s each on 4 vCPUs (AMD EPYC), summing to 45 s.", "Its runs, timed or not, include those on the perfect crystal, and any on an element, but not those behind its hull of competing phases."]}}